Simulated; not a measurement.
{"series": "Al(CH3CH(CH2)CH3)3F* + TiF3* → Al(CH3CH(CH2)CH3)2F* + Ti(CH3CH(CH2)CH3)F3* (CH3CH(CH2)CH3 is isobutyl, C4H9), on the clean faces of conductors", "what_changes": "the face", "about": "These values are gathered from the members' own records, and the series may have further members that aren't given here. A pair of members is compared in the methods that have both. The methods disagree on it if two put it in opposite orders, each by more than any stated margin, and it's otherwise too close to tell if one is within that margin. Signs are counted likewise. A percentage is null where the mean size is within the margin. Agreement between methods doesn't show that they're right.", "quantities": [{"quantity": "the reaction's energy, in eV", "methods_and_checks": ["Plane-wave PAW DFT. rev-vdW-DF2 made the structures and vibrations, from starts that learned potentials proposed, and r²SCAN+rVV10, optB88-vdW and RPBE are single points on those structures. optB88-vdW is close kin to rev-vdW-DF2, so their agreement shows little, and RPBE has no dispersion, so it binds large fragments too weakly. A star marks what is adsorbed. Each fragment is alone in its cell on a clean face, where a film that grows is crowded and rough. Energies are electronic, with no zero-point energy unless they say so. Against 9 binding energies of H, O and small molecules on Ru, Rh and Ir, derived from measurements, the mean absolute error was 0.33 eV (29% of the mean size) in rev-vdW-DF2, 0.49 (43%) in r²SCAN+rVV10, 0.33 (29%) in optB88-vdW and 0.29 (25%) in RPBE. In rev-vdW-DF2, all of them were too strong. RPBE's error is mostly that of NH₃ and two alkanes, which it binds too weakly or not at all. In rev-vdW-DF2, 7 differences between them of over 0.2 eV (0.61 on average) were 25% off, and 100% had the right sign. So rev-vdW-DF2 missed our pass mark (0.2 eV and 25%, with differences under 50% off and 85% right in sign). Trends between faces are barely tested. No measured case had a halogen, a precursor or a large ligand, or was on Mo or a compound. In all 26 whole reactions that were checked against tabulated enthalpies (of metal halides, carbonyls and RuO₄), all four methods put the way from the gaseous precursor to the film too far uphill, by a mean 1.6 to 1.9 eV a molecule (47% to 57% of the mean size). Their spread doesn't show this error, and how it's shared among the steps is unknown."], "members": [{"member": "Al₃Ti(110)", "note": "TiF3* has a moment in r²SCAN+rVV10 that differs from rev-vdW-DF2's by over 2 μB, so that energy may include the slab's own magnetism.", "rev-vdW-DF2": -0.78, "r²SCAN+rVV10": -0.83, "optB88-vdW": -0.58, "RPBE": -0.51}, {"member": "γ-TiAl(110)", "note": "TiF3* has a moment, but r²SCAN+rVV10 would make the whole slab a magnet. So that method ran without spin, and its energy includes rev-vdW-DF2's change with spin, of -0.01 eV. TiF3* has a moment in RPBE that differs from rev-vdW-DF2's by over 2 μB, so that energy may include the slab's own magnetism.", "rev-vdW-DF2": -0.8, "r²SCAN+rVV10": -1.07, "optB88-vdW": -0.62, "RPBE": -0.6}], "agreement": {"margin": 0.05, "all methods but RPBE": {"on_each_member's_sign": {"agree": 2, "disagree": 0}, "on_each_pair's_order": {"agree": 0, "disagree": 0, "too_close_to_tell": 1}}, "all methods": {"on_each_member's_sign": {"agree": 2, "disagree": 0}, "on_each_pair's_order": {"agree": 0, "disagree": 0, "too_close_to_tell": 1}}, "r²SCAN+rVV10 against rev-vdW-DF2": {"on_each_member's_sign": {"agree": 2, "disagree": 0}, "on_each_pair's_order": {"agree": 0, "disagree": 0, "too_close_to_tell": 1}, "mean_difference": -0.16, "mean_absolute_difference_as_percent_of_the_mean_size": 20.3, "mean_absolute_difference_in_changes_between_members_as_percent_of_their_mean_size": null}, "optB88-vdW against rev-vdW-DF2": {"on_each_member's_sign": {"agree": 2, "disagree": 0}, "on_each_pair's_order": {"agree": 0, "disagree": 0, "too_close_to_tell": 1}, "mean_difference": 0.19, "mean_absolute_difference_as_percent_of_the_mean_size": 24.1, "mean_absolute_difference_in_changes_between_members_as_percent_of_their_mean_size": null}, "RPBE against rev-vdW-DF2": {"on_each_member's_sign": {"agree": 2, "disagree": 0}, "on_each_pair's_order": {"agree": 0, "disagree": 0, "too_close_to_tell": 1}, "mean_difference": 0.235, "mean_absolute_difference_as_percent_of_the_mean_size": 29.7, "mean_absolute_difference_in_changes_between_members_as_percent_of_their_mean_size": null}}}, {"quantity": "the barrier, as the rise from the reactants to the highest of them, the top and the products, in eV", "methods_and_checks": ["Plane-wave PAW DFT. rev-vdW-DF2 made the structures and vibrations, from starts that learned potentials proposed, and r²SCAN+rVV10, optB88-vdW and RPBE are single points on those structures. optB88-vdW is close kin to rev-vdW-DF2, so their agreement shows little, and RPBE has no dispersion, so it binds large fragments too weakly. A star marks what is adsorbed. Each fragment is alone in its cell on a clean face, where a film that grows is crowded and rough. Energies are electronic, with no zero-point energy unless they say so. Against 15 barriers of small molecules on Ru, Rh, Ir and NiAl, derived from measurements (three are those of functionals that match molecular beams, one of them RPBE), the mean absolute error was 0.41 eV (46% of the mean size) in rev-vdW-DF2, 0.50 (55%) in r²SCAN+rVV10, 0.35 (39%) in optB88-vdW and 0.16 (18%) in RPBE. On average rev-vdW-DF2 put the 7 from the gas 0.56 eV (77%) too low, the 5 splittings on the surface 0.29 eV (31%) too low and the 3 recombinations 0.28 eV (22%) too high. In rev-vdW-DF2, 29 differences between them of over 0.2 eV (0.87 on average) were 58% off, and 86% had the right sign. So rev-vdW-DF2 missed our pass mark (0.2 eV and 25%, with differences under 50% off and 85% right in sign). RPBE met it. Trends between faces are barely tested. No measured case had a halogen, a precursor or a large ligand, or was on Mo or a silicide. In all 26 whole reactions that were checked against tabulated enthalpies (of metal halides, carbonyls and RuO₄), all four methods put the way from the gaseous precursor to the film too far uphill, by a mean 1.6 to 1.9 eV a molecule (47% to 57% of the mean size). Their spread doesn't show this error, and how it's shared among the steps is unknown."], "members": [{"member": "Al₃Ti(110)", "note": "TiF3* has a moment in r²SCAN+rVV10 that differs from rev-vdW-DF2's by over 2 μB, so that energy may include the slab's own magnetism. ", "rev-vdW-DF2": 0.4, "r²SCAN+rVV10": 0.42, "optB88-vdW": 0.43, "RPBE": 0.5}, {"member": "γ-TiAl(110)", "note": "TiF3* has a moment, but r²SCAN+rVV10 would make the whole slab a magnet. So that method ran without spin, and its energy includes rev-vdW-DF2's change with spin, of -0.01 eV. TiF3* has a moment in RPBE that differs from rev-vdW-DF2's by over 2 μB, so that energy may include the slab's own magnetism.", "rev-vdW-DF2": 0.33, "r²SCAN+rVV10": 0.25, "optB88-vdW": 0.34, "RPBE": 0.55}], "agreement": {"margin": 0.05, "all methods but RPBE": {"on_each_member's_sign": {"agree": 2, "disagree": 0}, "on_each_pair's_order": {"agree": 1, "disagree": 0}}, "all methods": {"on_each_member's_sign": {"agree": 2, "disagree": 0}, "on_each_pair's_order": {"agree": 0, "disagree": 0, "too_close_to_tell": 1}}, "r²SCAN+rVV10 against rev-vdW-DF2": {"on_each_member's_sign": {"agree": 2, "disagree": 0}, "on_each_pair's_order": {"agree": 1, "disagree": 0}, "mean_difference": -0.03, "mean_absolute_difference_as_percent_of_the_mean_size": 13.7, "mean_absolute_difference_in_changes_between_members_as_percent_of_their_mean_size": 142.9}, "optB88-vdW against rev-vdW-DF2": {"on_each_member's_sign": {"agree": 2, "disagree": 0}, "on_each_pair's_order": {"agree": 1, "disagree": 0}, "mean_difference": 0.02, "mean_absolute_difference_as_percent_of_the_mean_size": 5.5, "mean_absolute_difference_in_changes_between_members_as_percent_of_their_mean_size": 28.6}, "RPBE against rev-vdW-DF2": {"on_each_member's_sign": {"agree": 2, "disagree": 0}, "on_each_pair's_order": {"agree": 0, "disagree": 0, "too_close_to_tell": 1}, "mean_difference": 0.16, "mean_absolute_difference_as_percent_of_the_mean_size": 43.8, "mean_absolute_difference_in_changes_between_members_as_percent_of_their_mean_size": 171.4}}}]}